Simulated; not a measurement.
{"formula": "CoAl6", "space_group": "Cmcm", "property": "surface energy and work function", "of": {"face": "(1 1 0)", "termination": "Al, with 2 Al at 0.82 Å beneath it as cut"}, "method": {"name": "r²SCAN on a slab", "program": "dft", "known_error": "In our r²SCAN tests, work functions were 0.2 eV too low on average and up to 0.7 (37 faces of 16 crystals), and five elements' mean surface energies within 21% of measurement; compounds' are untested."}, "notes": ["The slab has no spin, so any moment that Co would take up at the face is left out.", "The surface stress is rough: in our test on one face of a metal, it went from 0.8 to 1.9 N/m with the mesh and the thickness.", "The cut isn't flat, but goes round some atoms.", "The cut breaks 37.7 Al–Al (2.55 to 2.92 Å) and 4.7 Co–Al (2.50 Å) bonds per nm², for the two new faces together.", "The slab is bare and stoichiometric. A learned potential (PET-OMat) chose its cut and starting positions, from which r²SCAN relaxed it. A reconstruction may have been missed, and no other thickness was tried.", "The remaining notes are on the crystal's structure and ground state.", "r²SCAN puts the magnetic metals Cr, Fe and Co too low in energy beside many of their compounds, so one that has been made can seem unstable, most of all where that element is among its competing phases."], "values": {"surface_energy_J_per_m2": 1.08, "work_function_eV": 4.38, "tensile_surface_stress_averaged_over_directions_N_per_m": 3.4, "outer_atoms_move_out_from_slab_middle_A": {"Al": -0.17}}, "structure": {"cell": {"a": 7.394, "b": 6.383, "c": 8.694}, "sites": [["Co", "4c", 0, 0.0365, 0.25], ["Al", "8e", 0.1792, 0, 0], ["Al", "8f", 0, 0.3538, 0.0997], ["Al", "8g", 0.1814, 0.7055, 0.25]], "relaxed_in": "r²SCAN", "starting_structure": "a calculated one from the Alexandria database", "slab": {"atoms": 42, "thickness_A": 14.5, "surface_cell": {"a": 4.88, "b": 8.69, "gamma": 90.0}}}, "ground_state": {"method": "r²SCAN", "program": "dft", "energy_above_hull_meV_per_atom": 59, "magnetic_order": "none"}, "run_times": {"this_property": ["The learned potential PET-OMat, first guess at the structure, which DFT may not use (14 atoms): 10 s on 4 vCPUs (Intel Xeon).", "The learned potential PET-OMat, screening and relaxations of candidate slabs, 3 runs (at most 112 atoms): from 69 s (1 face) to 3.8 min (12 faces) on 16 vCPUs, summing to 6.8 min.", "r²SCAN relaxation in a fixed cell (42 atoms, 32 k-points, cell with vacuum, 5 steps): 4 s on one H100 GPU.", "r²SCAN single point, 3 runs: from 13 s (14 atoms, 1,176 k-points) to 41 s (42 atoms, 72 k-points, cell with vacuum) on 16 vCPUs (AMD EPYC), summing to 74 s.", "r²SCAN relaxation in a fixed cell, 3 runs (cell with vacuum): from 26 s (28 atoms, 64 k-points, 4 steps) to 33 s (56 atoms, 30 k-points, 5 steps) on 16 vCPUs (AMD EPYC), summing to 90 s.", "r²SCAN single point, 5 runs: from 13 s (14 atoms, 1,152 k-points) to 44 s (56 atoms, 72 k-points, cell with vacuum) on 16 vCPUs (AMD EPYC), summing to 2.6 min.", "Together these used 3.3 vCPU-hours and 4 s of an H100.", "These runs were for 4 cuts of its faces together."]}}